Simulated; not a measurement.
{"formula": "CaMg3In2", "space_group": "C2/m", "property": "relaxed structure and formation energy", "method": {"name": "r²SCAN", "program": "dft", "known_error": "On alloys and other crystals with few anions or none in our tests, it missed measured formation enthalpies by 0.05 eV per atom and volumes by 1.5% on average. Its competing phases and elements may have used any of our builds. Put on one zero, their energies agreed within 0.13 meV per atom in nine of ten, but about one magnetic run in fifty ended in another state."}, "notes": ["A learned potential took the relaxation's first steps, and DFT finished it. No distortion of lower symmetry was looked for, except any that an order of spins or orbitals brings, so the crystal may be unstable against one.", "The hull is built from a list of measured and predicted phases of these elements, in the same method. Most of those were relaxed by a learned potential and then loosely by DFT, which in a few left the potential's cell as it was.", "The states at the Fermi level are averaged over about 0.1 eV.", "A label such as Mg1 counts that element's sites, in the structure's order.", "The formation energy is relative to fcc Ca, hcp Mg and tetragonal In."], "structure": {"cell": {"a": 15.191, "b": 4.855, "c": 9.283, "beta": 118.25}, "sites": [["Ca", "4i", 0.1389, 0, 0.0219], ["Mg", "4i", 0.0557, 0, 0.3824], ["Mg", "4i", 0.2913, 0, 0.4716], ["Mg", "4i", 0.4116, 0, 0.3072], ["In", "4i", 0.218, 0, 0.7331], ["In", "4i", 0.4508, 0, 0.8239]], "relaxed_in": "r²SCAN", "before_relaxation": {"source": "a calculated one from the Alexandria database", "space_group": "C2/m", "cell": {"a": 15.252, "b": 4.935, "c": 9.25, "beta": 118.37}, "sites": [["Ca", "4i", 0.1377, 0, 0.0215], ["Mg", "4i", 0.0555, 0, 0.3821], ["Mg", "4i", 0.2857, 0, 0.4626], ["Mg", "4i", 0.4101, 0, 0.3026], ["In", "4i", 0.2175, 0, 0.7372], ["In", "4i", 0.4471, 0, 0.8203]]}}, "values": {"formation_energy_eV_per_atom": -0.258, "energy_above_hull_meV_per_atom": 39, "cohesive_energy_eV_per_atom": 2.26, "band_gap_eV": 0.0, "states_at_fermi_level_per_eV_per_atom": 0.34, "unenhanced_sommerfeld_coefficient_mJ_per_K2_per_mol_of_atoms": 0.81, "density_g_per_cm3": 3.77, "volume_Å3_per_atom": 25.13, "magnetic_order": "none", "dimensions_of_bonding": 3, "is_polar": false, "nearest_neighbours_Å": {"Mg–In": 2.87, "Mg–Mg": 2.88, "Ca–In": 3.33}, "neighbours": {"Ca": "7 In at 3.33 to 3.53 Å, 5 Mg (1 at 3.51, 3 at 3.69 and 1 at 3.71 Å) and 1 Ca at 4.04 Å", "Mg1": "3 In (1 at 3.01 and 2 at 3.06 Å), 8 Mg at 3.12 to 3.62 Å and 1 Ca at 3.51 Å", "Mg2": "6 Mg at 2.88 to 3.27 Å, 4 In (1 at 3.01, 2 at 3.04 and 1 at 3.11 Å) and 1 Ca at 3.69 Å", "Mg3": "3 In (1 at 2.87 and 2 at 3.04 Å), 6 Mg at 2.88 to 3.62 Å and 3 Ca (2 at 3.69 and 1 at 3.71 Å)", "In1": "6 Mg (1 at 3.01, 4 at 3.04 and 1 at 3.11 Å), 1 In at 3.22 Å and 3 Ca (2 at 3.33 and 1 at 3.42 Å)", "In2": "4 Mg (1 at 2.87, 1 at 3.01 and 2 at 3.06 Å), 2 In at 2.88 and 3.22 Å and 4 Ca (2 at 3.41 and 2 at 3.53 Å)"}, "lowest_mixture_of_other_formulas": [{"formula": "CaIn2", "space_group": "P6_3/mmc", "share_of_atoms": 0.5, "formation_energy_eV_per_atom": -0.594, "structure_is_from": "the Materials Project"}, {"formula": "Mg", "share_of_atoms": 0.5}], "energy_above_that_mixture_meV_per_atom": 39}, "notes_on_the_results": {"notes": ["Another structure of this formula, one from Alexandria in space group C2/m too but with its atoms arranged differently, lies 8 meV per atom below the crystal. That structure has a formation energy of −0.265 eV per atom and 25.2 Å³ per atom, and is listed with 12 atoms in its primitive cell. On its own mesh of k-points, that structure's gap is zero in r²SCAN.", "No moments survive from a start with parallel spins."]}, "run_times": {"relaxation_and_ground_state": ["The learned potential PET-MAD, first guess at the structure, which DFT may not use (12 atoms): 12 s on 4 vCPUs (Intel Xeon).", "r²SCAN single point, 2 runs (12 atoms): 13 s (108 k-points, light settings) and 21 s (36 k-points, spin-polarised) on 4 vCPUs (AMD EPYC).", "r²SCAN single point, 2 runs (12 atoms): 6 s (108 k-points, spin-polarised, light settings) and 12 s (300 k-points) on 16 vCPUs (AMD EPYC).", "r²SCAN relaxation (12 atoms, 144 k-points, 5 steps): 10 s on 16 vCPUs (AMD EPYC).", "r²SCAN single point with band energies (12 atoms, 189 k-points, bands at 232 k-points): 71 s on 16 vCPUs (Intel Xeon).", "Together these used 29 vCPU-minutes."]}}